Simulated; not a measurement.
{"formula": "Sr2CoSbO6", "space_group": "P2_1/c", "property": "electric field gradients and quadrupole couplings", "method": {"name": "r²SCAN+U (U = 2.3 eV on Co)", "program": "dft", "known_error": "In our tests on 74 crystals, none a known magnet or with a U, 83 quadrupole couplings lay typically 10% from the measured ones, but small ones can be far off, and in four salts with nearly degenerate d orbitals Fe's Mössbauer splittings were mostly 1.6 to 3 times too large."}, "notes": ["The gradients are for atoms at rest. Vzz is the tensor's principal value of largest size. A coupling is the size of eQVzz/h, for the isotope's tabulated quadrupole moment Q (Stone, IAEA, INDC(NDS)-0833, 2021). A site's number counts its element's sites in the structure's order.", "Spin–orbit coupling is left out, which can move the gradients at and beside Sb. In our tests it moved some heavy elements' by next to nothing, and Bi's in Bi₂Se₃ by over half.", "The gradients are those of the magnetic state, whose order, uneven filling of the orbitals or slight distortion can give a site a gradient or an asymmetry that the structure's symmetry forbids. Where it makes a site's atoms differ, the largest is given. An NQR line leaves out the hyperfine field of that order, which would split it.", "The remaining notes are on the crystal's structure and ground state.", "In our tests on oxides, the gap in r²SCAN with a U missed measured ones by 0.5 eV on average, and was about as often too wide as too narrow.", "r²SCAN+U can choose the wrong magnetic order, or give one to a crystal that really has none."], "caution": "Some of these results are doubtful; see the notes after them.", "values": {"sites": {"Sr": {"Vzz_1e21_V_per_m2": -2.75, "asymmetry": 0.93, "isotope": "87Sr", "quadrupole_coupling_size_MHz": 20.3, "highest_NQR_line_MHz": 3.13}, "Co": {"Vzz_1e21_V_per_m2": 13.8, "asymmetry": 0.02, "isotope": "59Co", "quadrupole_coupling_size_MHz": 140, "highest_NQR_line_MHz": 29.9}, "Sb": {"Vzz_1e21_V_per_m2": 7.81, "asymmetry": 0.06, "Vzz_axis": "towards a neighbouring O", "isotope": "121Sb", "quadrupole_coupling_size_MHz": 103, "highest_NQR_line_MHz": 30.7}, "O1": {"Vzz_1e21_V_per_m2": 9.38, "asymmetry": 0.04, "isotope": "17O", "quadrupole_coupling_size_MHz": 5.8, "highest_NQR_line_MHz": 1.74}, "O2": {"Vzz_1e21_V_per_m2": 10.4, "asymmetry": 0.12, "isotope": "17O", "quadrupole_coupling_size_MHz": 6.45, "highest_NQR_line_MHz": 1.93}, "O3": {"Vzz_1e21_V_per_m2": 10.4, "asymmetry": 0.12, "isotope": "17O", "quadrupole_coupling_size_MHz": 6.43, "highest_NQR_line_MHz": 1.92}}}, "structure": {"cell": {"a": 5.679, "b": 5.649, "c": 9.551, "beta": 126.07}, "sites": [["Sr", "4e", 0.2517, 0.0101, 0.7502], ["Co", "2a", 0, 0, 0], ["Sb", "2d", 0.5, 0, 0.5], ["O", "4e", 0.1949, 0.0033, 0.2434], ["O", "4e", 0.2681, 0.7303, 0.0261], ["O", "4e", 0.2971, 0.2404, 0.026]], "relaxed_in": "r²SCAN+U (U = 2.3 eV on Co)", "starting_structure": "a calculated one from the Alexandria database"}, "ground_state": {"method": "r²SCAN+U", "program": "dft", "energy_above_hull_meV_per_atom": 5, "magnetic_order": "antiferromagnetic", "kind_of_order_is_decided_in_this_method": false}, "notes_on_the_results": {"notes": ["Among the atoms of Sb, Vzz lies along 2 different directions.", "By Löwdin's projections, Sb's p orbital along the axis of Vzz holds 0.59 electrons, and the two across it 0.60 each on average. These counts move charge from anions to cations, so they compare only between sites with like neighbours, and to about 0.03 electron. In our tests an imbalance of under 0.2 electron followed the gradient poorly.", "Where the asymmetry is near 1, Vzz's sign and axis say little.", "The remaining notes are on the crystal's structure and ground state.", "The electrons with a U may settle in several states, and this is the lowest that a search found in this cell."]}, "run_times": {"this_property": ["r²SCAN+U single point with electric field gradients (20 atoms, 150 k-points, spin-polarised): 32 s on 16 vCPUs (AMD EPYC).", "r²SCAN+U single point (20 atoms, 150 k-points, spin-polarised): 43 s on 16 vCPUs (AMD EPYC).", "Together these used 20 vCPU-minutes."]}}